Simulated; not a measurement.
{"material": "amorphous AlNbO₄ on 4H-SiC", "family": "amorphous insulators on GaN and silicon carbide", "design": {"channel": "4H-SiC", "host": "Nb", "guest": "Al", "share": 0.5, "nitrogen": 0}, "what": "one periodic stack of amorphous AlNbO₄ and 4H-SiC(0001), with two interfaces", "formula": "Al17Nb17C120H24O80Si120", "method": "Quenched from the melt with the learned potential PET-MAD, and partly relaxed in r²SCAN with the channel's inner planes held. The barriers use this stack's line-up, HSE06 edges for the channel, and dielectric-dependent PBE0 edges for the vibrating glass. The channel is two mirrored halves, whose backs are capped with hydrogen and face each other across a gap.", "check_against_measurements": {"summary": "Barriers for holes were compared with 18 photoemission values from three groups, mostly of simple oxides on GaN. A change of insulator within one group's values was 0.63 eV off, against 1.03 eV for predicting no change, but among the metal oxides alone it was hardly better than predicting no change. Barriers for electrons failed the same check (1.6 eV off, no better than no change), and oxynitrides, the interface's own dipole and the other properties are unchecked.", "properties": {"barrier for holes": {"bar": "missed, with an error in a change of 0.63 eV, where 0.5 was allowed and predicting no change gives 1.03", "least_change_taken_as_resolved": "0.65 eV"}}, "failed": {"barrier for electrons": "an error in a change of 1.63 eV, against a bar of 0.50 and 1.60 for predicting no change"}}, "known_limit": "Against 12 measured cases on GaN and SiC, ten of this method's conduction edges were within about 0.8 eV, as often high as low. MgO's was about 3 eV too low, and that of an oxide of Al and Ti 1.5 eV too high. So a change in the barrier for electrons between insulators was no better than predicting none.", "caveats": ["By our own rule, a cell is partly crystallised if its cations' strongest Bragg peak is over half a perfect crystal's. Glassy ones have 0.15 to 0.4 of it, and some lie between.", "The hybrid's gaps of these glasses can miss those of real films by about 2 eV either way. Silica's is 9.9 eV against a measured 8.9 (Afanas'ev and Stesmans, 2000), and MgO's barriers on GaN are 2.3 eV for holes and 0.1 for electrons, against a measured 1.2 and 2.8 (Supardan and colleagues, 2019)."], "against_photoemission": "This very pair wasn't compared. In the check's Al₂O₃ on 4H-SiC, the insulator's conduction edge over the channel's valence edge is 0.82 eV below one group's measured value, and the barrier for holes is 0.71 eV above one group's measured value. In the check's Al₂Hf₂O₇ on 4H-SiC, the insulator's conduction edge over the channel's valence edge is 0.24 eV below one group's measured value, and the barrier for holes is 1.01 eV above one group's measured value. This design may miss by another amount.", "quench_ps": 14.1, "partly_crystallised": false, "strongest_bragg_peak_of_the_cations": 0.241, "barriers_ev": {"electrons": -0.235, "holes": 2.967}, "r2scan_gap_at_one_k_point_ev": 1.891, "largest_force_left_ev_angstrom": 0.108, "structure_from_learned_potential": {"lattice_angstrom": [[9.228, 5.328, 0.0], [-9.228, 5.328, 0.0], [0.0, 0.0, 45.468]], "sites_fractional": [["Si", 0.9974, 0.4991, 0.6025], ["Si", 0.1612, 0.8327, 0.6045], ["Si", 0.0025, 0.0042, 0.6027], ["Si", 0.1657, 0.3329, 0.6023], ["Si", 0.3305, 0.6691, 0.6062], ["Si", 0.3394, 0.1744, 0.6046], ["Si", 0.4968, 0.5015, 0.6006], ["Si", 0.6679, 0.8283, 0.6032], ["Si", 0.5133, 0.0031, 0.6072], ["Si", 0.6679, 0.3361, 0.602], ["Si", 0.8326, 0.6653, 0.5986], ["Si", 0.8357, 0.1699, 0.6015], ["C", 0.1654, 0.6682, 0.5906], ["C", 0.3377, 0.0009, 0.5932], ["C", 0.1708, 0.1685, 0.5889], ["C", 0.3307, 0.5043, 0.5893], ["C", 0.5, 0.8327, 0.5912], ["C", 0.5021, 0.336, 0.5881], ["C", 0.6654, 0.6652, 0.5872], ["C", 0.8331, 0.0005, 0.5894], ["C", 0.6676, 0.1685, 0.5894], ["C", 0.8338, 0.4979, 0.5873], ["C", 0.0005, 0.8363, 0.5881], ["C", 0.0002, 0.3353, 0.588], ["Si", 0.1668, 0.667, 0.5482], ["Si", 0.3345, 0.0001, 0.5492], ["Si", 0.1678, 0.167, 0.5477], ["Si", 0.3325, 0.5014, 0.5477], ["Si", 0.4993, 0.8331, 0.5486], ["Si", 0.5001, 0.3335, 0.5471], ["Si", 0.6661, 0.6665, 0.5465], ["Si", 0.8332, 0.0, 0.5476], ["Si", 0.6661, 0.1664, 0.5476], ["Si", 0.8333, 0.4988, 0.5465], ["Si", 0.0008, 0.8345, 0.547], ["Si", 1.0, 0.3338, 0.547], ["C", 0.1667, 0.5, 0.5336], ["C", 0.3333, 0.8333, 0.5336], ["C", 0.1667, 1.0, 0.5336], ["C", 0.3333, 0.3333, 0.5336], ["C", 0.5, 0.6667, 0.5336], ["C", 0.5, 0.1667, 0.5336], ["C", 0.6667, 0.5, 0.5336], ["C", 0.8333, 0.8333, 0.5336], ["C", 0.6667, 1.0, 0.5336], ["C", 0.8333, 0.3333, 0.5336], ["C", 0.0, 0.6667, 0.5336], ["C", 0.0, 0.1667, 0.5336], ["Si", 0.1667, 0.5, 0.492], ["Si", 0.3333, 0.8333, 0.492], ["Si", 0.1667, 1.0, 0.492], ["Si", 0.3333, 0.3333, 0.492], ["Si", 0.5, 0.6667, 0.492], ["Si", 0.5, 0.1667, 0.492], ["Si", 0.6667, 0.5, 0.492], ["Si", 0.8333, 0.8333, 0.492], ["Si", 0.6667, 1.0, 0.492], ["Si", 0.8333, 0.3333, 0.492], ["Si", 0.0, 0.6667, 0.492], ["Si", 0.0, 0.1667, 0.492], ["C", 0.1667, 0.6667, 0.4781], ["C", 0.3333, 0.0, 0.4781], ["C", 0.1667, 0.1667, 0.4781], ["C", 0.3333, 0.5, 0.4781], ["C", 0.5, 0.8333, 0.4781], ["C", 0.5, 0.3333, 0.4781], ["C", 0.6667, 0.6667, 0.4781], ["C", 0.8333, 0.0, 0.4781], ["C", 0.6667, 0.1667, 0.4781], ["C", 0.8333, 0.5, 0.4781], ["C", 0.0, 0.8333, 0.4781], ["C", 0.0, 0.3333, 0.4781], ["Si", 0.1667, 0.6667, 0.4366], ["Si", 0.3333, 0.0, 0.4366], ["Si", 0.1667, 0.1667, 0.4366], ["Si", 0.3333, 0.5, 0.4366], ["Si", 0.5, 0.8333, 0.4366], ["Si", 0.5, 0.3333, 0.4366], ["Si", 0.6667, 0.6667, 0.4366], ["Si", 0.8333, 0.0, 0.4366], ["Si", 0.6667, 0.1667, 0.4366], ["Si", 0.8333, 0.5, 0.4366], ["Si", 0.0, 0.8333, 0.4366], ["Si", 0.0, 0.3333, 0.4366], ["C", 1.0, 0.5, 0.4229], ["C", 0.1667, 0.8333, 0.4229], ["C", 0.0, 0.0, 0.4229], ["C", 0.1667, 0.3333, 0.4229], ["C", 0.3333, 0.6667, 0.4229], ["C", 0.3333, 0.1667, 0.4229], ["C", 0.5, 0.5, 0.4229], ["C", 0.6667, 0.8333, 0.4229], ["C", 0.5, 1.0, 0.4229], ["C", 0.6667, 0.3333, 0.4229], ["C", 0.8333, 0.6667, 0.4229], ["C", 0.8333, 0.1667, 0.4229], ["Si", 1.0, 0.5, 0.3812], ["Si", 0.1667, 0.8333, 0.3812], ["Si", 0.0, 0.0, 0.3812], ["Si", 0.1667, 0.3333, 0.3812], ["Si", 0.3333, 0.6667, 0.3812], ["Si", 0.3333, 0.1667, 0.3812], ["Si", 0.5, 0.5, 0.3812], ["Si", 0.6667, 0.8333, 0.3812], ["Si", 0.5, 1.0, 0.3812], ["Si", 0.6667, 0.3333, 0.3812], ["Si", 0.8333, 0.6667, 0.3812], ["Si", 0.8333, 0.1667, 0.3812], ["C", 0.1667, 0.6667, 0.3673], ["C", 0.3333, 0.0, 0.3673], ["C", 0.1667, 0.1667, 0.3673], ["C", 0.3333, 0.5, 0.3673], ["C", 0.5, 0.8333, 0.3673], ["C", 0.5, 0.3333, 0.3673], ["C", 0.6667, 0.6667, 0.3673], ["C", 0.8333, 0.0, 0.3673], ["C", 0.6667, 0.1667, 0.3673], ["C", 0.8333, 0.5, 0.3673], ["C", 0.0, 0.8333, 0.3673], ["C", 0.0, 0.3333, 0.3673], ["H", 0.1667, 0.6667, 0.3438], ["H", 0.3333, 0.0, 0.3438], ["H", 0.1667, 0.1667, 0.3438], ["H", 0.3333, 0.5, 0.3438], ["H", 0.5, 0.8333, 0.3438], ["H", 0.5, 0.3333, 0.3438], ["H", 0.6667, 0.6667, 0.3438], ["H", 0.8333, 0.0, 0.3438], ["H", 0.6667, 0.1667, 0.3438], ["H", 0.8333, 0.5, 0.3438], ["H", 0.0, 0.8333, 0.3438], ["H", 0.0, 0.3333, 0.3438], ["Si", 0.0009, 0.5052, 0.0003], ["Si", 0.1675, 0.8344, 0.0004], ["Si", 0.0067, 0.0066, 0.0002], ["Si", 0.1753, 0.3372, 0.9985], ["Si", 0.3346, 0.6701, 0.9992], ["Si", 0.3355, 0.1693, 0.0006], ["Si", 0.5035, 0.5036, 0.0003], ["Si", 0.6736, 0.8427, 0.9981], ["Si", 0.4982, 0.0015, 0.9996], ["Si", 0.6668, 0.3402, 0.9993], ["Si", 0.8347, 0.6697, 0.0006], ["Si", 0.8355, 0.1737, 0.0001], ["C", 0.1682, 0.6687, 0.0141], ["C", 0.3333, 0.0009, 0.014], ["C", 0.1702, 0.171, 0.0147], ["C", 0.3375, 0.5057, 0.0134], ["C", 0.5036, 0.837, 0.0128], ["C", 0.5023, 0.3372, 0.0146], ["C", 0.6691, 0.6732, 0.013], ["C", 0.8371, 0.0065, 0.0132], ["C", 0.6655, 0.1702, 0.0129], ["C", 0.834, 0.5027, 0.0146], ["C", 0.0017, 0.8358, 0.0139], ["C", 0.0053, 0.3385, 0.0127], ["Si", 0.1668, 0.6667, 0.0554], ["Si", 0.3332, 0.0, 0.0554], ["Si", 0.1672, 0.1676, 0.0554], ["Si", 0.3339, 0.5008, 0.0549], ["Si", 0.5009, 0.8338, 0.0548], ["Si", 0.5005, 0.334, 0.0555], ["Si", 0.6668, 0.668, 0.055], ["Si", 0.8338, 0.0011, 0.0549], ["Si", 0.666, 0.1673, 0.0549], ["Si", 0.8332, 0.5002, 0.0555], ["Si", 0.0005, 0.8337, 0.0553], ["Si", 0.0014, 0.3342, 0.0548], ["C", 0.1667, 0.5, 0.0691], ["C", 0.3333, 0.8333, 0.0691], ["C", 0.1667, 1.0, 0.0691], ["C", 0.3333, 0.3333, 0.0691], ["C", 0.5, 0.6667, 0.0691], ["C", 0.5, 0.1667, 0.0691], ["C", 0.6667, 0.5, 0.0691], ["C", 0.8333, 0.8333, 0.0691], ["C", 0.6667, 1.0, 0.0691], ["C", 0.8333, 0.3333, 0.0691], ["C", 0.0, 0.6667, 0.0691], ["C", 0.0, 0.1667, 0.0691], ["Si", 0.1667, 0.5, 0.1108], ["Si", 0.3333, 0.8333, 0.1108], ["Si", 0.1667, 1.0, 0.1108], ["Si", 0.3333, 0.3333, 0.1108], ["Si", 0.5, 0.6667, 0.1108], ["Si", 0.5, 0.1667, 0.1108], ["Si", 0.6667, 0.5, 0.1108], ["Si", 0.8333, 0.8333, 0.1108], ["Si", 0.6667, 1.0, 0.1108], ["Si", 0.8333, 0.3333, 0.1108], ["Si", 0.0, 0.6667, 0.1108], ["Si", 0.0, 0.1667, 0.1108], ["C", 0.1667, 0.6667, 0.1246], ["C", 0.3333, 0.0, 0.1246], ["C", 0.1667, 0.1667, 0.1246], ["C", 0.3333, 0.5, 0.1246], ["C", 0.5, 0.8333, 0.1246], ["C", 0.5, 0.3333, 0.1246], ["C", 0.6667, 0.6667, 0.1246], ["C", 0.8333, 0.0, 0.1246], ["C", 0.6667, 0.1667, 0.1246], ["C", 0.8333, 0.5, 0.1246], ["C", 0.0, 0.8333, 0.1246], ["C", 0.0, 0.3333, 0.1246], ["Si", 0.1667, 0.6667, 0.1661], ["Si", 0.3333, 0.0, 0.1661], ["Si", 0.1667, 0.1667, 0.1661], ["Si", 0.3333, 0.5, 0.1661], ["Si", 0.5, 0.8333, 0.1661], ["Si", 0.5, 0.3333, 0.1661], ["Si", 0.6667, 0.6667, 0.1661], ["Si", 0.8333, 0.0, 0.1661], ["Si", 0.6667, 0.1667, 0.1661], ["Si", 0.8333, 0.5, 0.1661], ["Si", 0.0, 0.8333, 0.1661], ["Si", 0.0, 0.3333, 0.1661], ["C", 1.0, 0.5, 0.1799], ["C", 0.1667, 0.8333, 0.1799], ["C", 0.0, 0.0, 0.1799], ["C", 0.1667, 0.3333, 0.1799], ["C", 0.3333, 0.6667, 0.1799], ["C", 0.3333, 0.1667, 0.1799], ["C", 0.5, 0.5, 0.1799], ["C", 0.6667, 0.8333, 0.1799], ["C", 0.5, 1.0, 0.1799], ["C", 0.6667, 0.3333, 0.1799], ["C", 0.8333, 0.6667, 0.1799], ["C", 0.8333, 0.1667, 0.1799], ["Si", 1.0, 0.5, 0.2215], ["Si", 0.1667, 0.8333, 0.2215], ["Si", 0.0, 0.0, 0.2215], ["Si", 0.1667, 0.3333, 0.2215], ["Si", 0.3333, 0.6667, 0.2215], ["Si", 0.3333, 0.1667, 0.2215], ["Si", 0.5, 0.5, 0.2215], ["Si", 0.6667, 0.8333, 0.2215], ["Si", 0.5, 1.0, 0.2215], ["Si", 0.6667, 0.3333, 0.2215], ["Si", 0.8333, 0.6667, 0.2215], ["Si", 0.8333, 0.1667, 0.2215], ["C", 0.1667, 0.6667, 0.2354], ["C", 0.3333, 0.0, 0.2354], ["C", 0.1667, 0.1667, 0.2354], ["C", 0.3333, 0.5, 0.2354], ["C", 0.5, 0.8333, 0.2354], ["C", 0.5, 0.3333, 0.2354], ["C", 0.6667, 0.6667, 0.2354], ["C", 0.8333, 0.0, 0.2354], ["C", 0.6667, 0.1667, 0.2354], ["C", 0.8333, 0.5, 0.2354], ["C", 0.0, 0.8333, 0.2354], ["C", 0.0, 0.3333, 0.2354], ["H", 0.1667, 0.6667, 0.2589], ["H", 0.3333, 0.0, 0.2589], ["H", 0.1667, 0.1667, 0.2589], ["H", 0.3333, 0.5, 0.2589], ["H", 0.5, 0.8333, 0.2589], ["H", 0.5, 0.3333, 0.2589], ["H", 0.6667, 0.6667, 0.2589], ["H", 0.8333, 0.0, 0.2589], ["H", 0.6667, 0.1667, 0.2589], ["H", 0.8333, 0.5, 0.2589], ["H", 0.0, 0.8333, 0.2589], ["H", 0.0, 0.3333, 0.2589], ["O", 0.8227, 0.5178, 0.9207], ["Nb", 0.1691, 0.4449, 0.8347], ["Al", 0.9656, 0.5752, 0.7273], ["O", 0.0369, 0.788, 0.8578], ["Nb", 0.3035, 0.6577, 0.686], ["O", 0.1932, 0.9955, 0.6909], ["O", 0.6762, 0.3604, 0.9632], ["O", 0.4823, 0.4954, 0.6365], ["O", 0.0805, 0.7632, 0.7441], ["O", 0.7609, 0.3409, 0.7887], ["O", 0.0412, 0.4457, 0.808], ["O", 0.9587, 0.939, 0.7663], ["O", 0.7153, 0.9074, 0.8748], ["O", 0.02, 0.8559, 0.9181], ["O", 0.365, 0.2065, 0.6399], ["O", 0.9336, 0.788, 0.6827], ["Nb", 0.7672, 0.0001, 0.8388], ["O", 0.538, 0.0641, 0.7648], ["Nb", 0.7118, 0.2513, 0.8684], ["O", 0.6357, 0.0936, 0.8367], ["O", 0.8305, 0.1974, 0.9644], ["O", 0.6649, 0.5733, 0.6781], ["O", 0.8138, 0.1374, 0.7966], ["Nb", 0.8406, 0.3382, 0.9373], ["Al", 0.9485, 0.7727, 0.7658], ["O", 0.725, 0.9176, 0.6887], ["O", 0.33, 0.6845, 0.9634], ["Al", 0.4095, 0.1483, 0.7711], ["Al", 0.0101, 0.3385, 0.6562], ["O", 0.8295, 0.6436, 0.6336], ["O", 0.117, 0.2522, 0.8194], ["Al", 0.1992, 0.8598, 0.7144], ["O", 0.363, 0.8478, 0.711], ["O", 0.9233, 0.9632, 0.8251], ["Nb", 0.3481, 0.3011, 0.8806], ["O", 0.9186, 0.05, 0.9123], ["Al", 0.9076, 0.7816, 0.8331], ["O", 0.3288, 0.9171, 0.844], ["Nb", 0.3589, 0.8393, 0.9358], ["O", 0.6093, 0.822, 0.8217], ["Al", 0.2902, 0.162, 0.7095], ["O", 0.27, 0.1478, 0.8544], ["O", 0.1656, 0.8209, 0.9641], ["O", 0.4753, 0.9853, 0.9633], ["Nb", 0.1015, 0.3585, 0.7216], ["O", 0.342, 0.1759, 0.9654], ["Nb", 0.7224, 0.0741, 0.6739], ["O", 0.4552, 0.4807, 0.861], ["Nb", 0.6935, 0.4681, 0.7769], ["O", 0.6654, 0.3428, 0.639], ["O", 0.9699, 0.4271, 0.7447], ["Nb", 0.5561, 0.6255, 0.8309], ["O", 0.01, 0.0088, 0.6384], ["O", 0.6998, 0.2145, 0.9101], ["O", 0.5072, 0.4903, 0.9642], ["O", 0.5355, 0.3304, 0.7577], ["Al", 0.489, 0.017, 0.7281], ["O", 0.8486, 0.1885, 0.6378], ["O", 0.5233, 0.2378, 0.8676], ["O", 0.5877, 0.5359, 0.7985], ["Nb", 0.7066, 0.8619, 0.919], ["Al", 0.6417, 0.1427, 0.7978], ["O", 0.6728, 0.8089, 0.638], ["Al", 0.0737, 0.9275, 0.6613], ["O", 0.1752, 0.3348, 0.8742], ["O", 0.5648, 0.0145, 0.6424], ["O", 0.1065, 0.6828, 0.6948], ["O", 0.1466, 0.6821, 0.9153], ["Al", 0.0027, 0.2233, 0.8924], ["O", 0.4546, 0.2911, 0.6955], ["Nb", 0.5368, 0.3849, 0.661], ["O", 0.8304, 0.6627, 0.9646], ["Al", 0.9287, 0.3251, 0.7803], ["O", 0.2388, 0.1381, 0.7807], ["O", 0.214, 0.1942, 0.9158], ["O", 0.1464, 0.328, 0.6372], ["O", 0.4773, 0.6704, 0.6882], ["O", 0.1277, 0.8195, 0.6405], ["Al", 0.6524, 0.5095, 0.9381], ["O", 0.8269, 0.4263, 0.8577], ["O", 0.1422, 0.4613, 0.6819], ["O", 0.1869, 0.6105, 0.8592], ["Al", 0.6551, 0.7353, 0.6729], ["O", 0.3258, 0.9238, 0.9023], ["Al", 0.3415, 0.3173, 0.9458], ["O", 0.733, 0.6826, 0.8479], ["O", 0.3398, 0.0588, 0.7349], ["O", 0.987, 0.5121, 0.9641], ["O", 0.984, 0.4883, 0.6395], ["O", 0.2537, 0.54, 0.7274], ["Nb", 0.0607, 0.117, 0.7881], ["O", 0.4798, 0.3812, 0.9163], ["O", 0.6869, 0.6857, 0.9183], ["O", 0.2043, 0.3413, 0.9636], ["Nb", 0.199, 0.7844, 0.8704], ["O", 0.8459, 0.4829, 0.6964], ["O", 0.48, 0.1665, 0.8071], ["Nb", 0.9187, 0.6191, 0.6674], ["O", 0.8954, 0.6911, 0.8001], ["O", 0.0161, 0.0099, 0.9653], ["Al", 0.0613, 0.0327, 0.929], ["O", 0.6216, 0.1118, 0.7022], ["O", 0.3165, 0.6781, 0.6433], ["Al", 0.4028, 0.1055, 0.8418], ["O", 0.5153, 0.8329, 0.9172], ["O", 0.6926, 0.8648, 0.962], ["O", 0.8752, 0.1855, 0.8632], ["O", 0.0411, 0.2536, 0.7626], ["O", 0.3452, 0.5562, 0.8179], ["O", 0.1871, 0.2437, 0.7166], ["Nb", 0.9958, 0.6896, 0.9353], ["O", 0.9873, 0.3494, 0.9148], ["O", 0.919, 0.2318, 0.6896], ["O", 0.8177, 0.5962, 0.7476]]}, "structure_after_r2scan": {"lattice_angstrom": [[9.228, 5.328, 0.0], [-9.228, 5.328, 0.0], [0.0, 0.0, 45.468]], "sites_fractional": [["Si", 0.996, 0.4969, 0.6022], ["Si", 0.1594, 0.8298, 0.6043], ["Si", 0.001, 0.0012, 0.6027], ["Si", 0.1636, 0.3301, 0.6022], ["Si", 0.3288, 0.666, 0.6058], ["Si", 0.3376, 0.1721, 0.6042], ["Si", 0.4953, 0.4993, 0.6007], ["Si", 0.6663, 0.8266, 0.6031], ["Si", 0.5111, 0.0004, 0.6069], ["Si", 0.6667, 0.3346, 0.6017], ["Si", 0.8312, 0.6635, 0.5986], ["Si", 0.8335, 0.167, 0.6012], ["C", 0.1643, 0.6659, 0.5904], ["C", 0.3359, 0.9987, 0.5934], ["C", 0.169, 0.1663, 0.589], ["C", 0.3292, 0.5014, 0.5894], ["C", 0.4986, 0.8306, 0.5911], ["C", 0.5007, 0.3343, 0.588], ["C", 0.664, 0.6635, 0.5874], ["C", 0.8318, 0.9984, 0.5895], ["C", 0.666, 0.1667, 0.5894], ["C", 0.8328, 0.4967, 0.5873], ["C", 0.999, 0.834, 0.588], ["C", 0.9986, 0.333, 0.5879], ["Si", 0.1665, 0.6665, 0.548], ["Si", 0.3342, 0.9996, 0.549], ["Si", 0.1675, 0.1665, 0.5476], ["Si", 0.3323, 0.5009, 0.5476], ["Si", 0.4991, 0.8326, 0.5485], ["Si", 0.5, 0.3333, 0.547], ["Si", 0.6658, 0.6662, 0.5466], ["Si", 0.8331, 0.9995, 0.5476], ["Si", 0.6659, 0.1662, 0.5476], ["Si", 0.8332, 0.4986, 0.5465], ["Si", 0.0004, 0.8341, 0.547], ["Si", 0.9996, 0.3335, 0.547], ["C", 0.1667, 0.5, 0.5336], ["C", 0.3333, 0.8333, 0.5336], ["C", 0.1667, 1.0, 0.5336], ["C", 0.3333, 0.3333, 0.5336], ["C", 0.5, 0.6667, 0.5336], ["C", 0.5, 0.1667, 0.5336], ["C", 0.6667, 0.5, 0.5336], ["C", 0.8333, 0.8333, 0.5336], ["C", 0.6667, 1.0, 0.5336], ["C", 0.8333, 0.3333, 0.5336], ["C", 0.0, 0.6667, 0.5336], ["C", 0.0, 0.1667, 0.5336], ["Si", 0.1667, 0.5, 0.492], ["Si", 0.3333, 0.8333, 0.492], ["Si", 0.1667, 1.0, 0.492], ["Si", 0.3333, 0.3333, 0.492], ["Si", 0.5, 0.6667, 0.492], ["Si", 0.5, 0.1667, 0.492], ["Si", 0.6667, 0.5, 0.492], ["Si", 0.8333, 0.8333, 0.492], ["Si", 0.6667, 1.0, 0.492], ["Si", 0.8333, 0.3333, 0.492], ["Si", 0.0, 0.6667, 0.492], ["Si", 0.0, 0.1667, 0.492], ["C", 0.1667, 0.6667, 0.4781], ["C", 0.3333, 0.0, 0.4781], ["C", 0.1667, 0.1667, 0.4781], ["C", 0.3333, 0.5, 0.4781], ["C", 0.5, 0.8333, 0.4781], ["C", 0.5, 0.3333, 0.4781], ["C", 0.6667, 0.6667, 0.4781], ["C", 0.8333, 0.0, 0.4781], ["C", 0.6667, 0.1667, 0.4781], ["C", 0.8333, 0.5, 0.4781], ["C", 0.0, 0.8333, 0.4781], ["C", 0.0, 0.3333, 0.4781], ["Si", 0.1667, 0.6667, 0.4366], ["Si", 0.3333, 0.0, 0.4366], ["Si", 0.1667, 0.1667, 0.4366], ["Si", 0.3333, 0.5, 0.4366], ["Si", 0.5, 0.8333, 0.4366], ["Si", 0.5, 0.3333, 0.4366], ["Si", 0.6667, 0.6667, 0.4366], ["Si", 0.8333, 0.0, 0.4366], ["Si", 0.6667, 0.1667, 0.4366], ["Si", 0.8333, 0.5, 0.4366], ["Si", 0.0, 0.8333, 0.4366], ["Si", 0.0, 0.3333, 0.4366], ["C", 1.0, 0.5, 0.4229], ["C", 0.1667, 0.8333, 0.4229], ["C", 0.0, 0.0, 0.4229], ["C", 0.1667, 0.3333, 0.4229], ["C", 0.3333, 0.6667, 0.4229], ["C", 0.3333, 0.1667, 0.4229], ["C", 0.5, 0.5, 0.4229], ["C", 0.6667, 0.8333, 0.4229], ["C", 0.5, 1.0, 0.4229], ["C", 0.6667, 0.3333, 0.4229], ["C", 0.8333, 0.6667, 0.4229], ["C", 0.8333, 0.1667, 0.4229], ["Si", 1.0, 0.5, 0.3812], ["Si", 0.1667, 0.8333, 0.3812], ["Si", 0.0, 0.0, 0.3812], ["Si", 0.1667, 0.3333, 0.3812], ["Si", 0.3333, 0.6667, 0.3812], ["Si", 0.3333, 0.1667, 0.3812], ["Si", 0.5, 0.5, 0.3812], ["Si", 0.6667, 0.8333, 0.3812], ["Si", 0.5, 1.0, 0.3812], ["Si", 0.6667, 0.3333, 0.3812], ["Si", 0.8333, 0.6667, 0.3812], ["Si", 0.8333, 0.1667, 0.3812], ["C", 0.1667, 0.6667, 0.3673], ["C", 0.3333, 0.0, 0.3673], ["C", 0.1667, 0.1667, 0.3673], ["C", 0.3333, 0.5, 0.3673], ["C", 0.5, 0.8333, 0.3673], ["C", 0.5, 0.3333, 0.3673], ["C", 0.6667, 0.6667, 0.3673], ["C", 0.8333, 0.0, 0.3673], ["C", 0.6667, 0.1667, 0.3673], ["C", 0.8333, 0.5, 0.3673], ["C", 0.0, 0.8333, 0.3673], ["C", 0.0, 0.3333, 0.3673], ["H", 0.1667, 0.6667, 0.3438], ["H", 0.3333, 0.0, 0.3438], ["H", 0.1667, 0.1667, 0.3438], ["H", 0.3333, 0.5, 0.3438], ["H", 0.5, 0.8333, 0.3438], ["H", 0.5, 0.3333, 0.3438], ["H", 0.6667, 0.6667, 0.3438], ["H", 0.8333, 0.0, 0.3438], ["H", 0.6667, 0.1667, 0.3438], ["H", 0.8333, 0.5, 0.3438], ["H", 0.0, 0.8333, 0.3438], ["H", 0.0, 0.3333, 0.3438], ["Si", 0.9994, 0.5022, 0.0005], ["Si", 0.1664, 0.8325, 0.0005], ["Si", 0.0051, 0.0041, 0.0004], ["Si", 0.1739, 0.3343, 0.9985], ["Si", 0.3331, 0.6672, 0.9994], ["Si", 0.3344, 0.1668, 0.0008], ["Si", 0.5018, 0.5004, 0.0004], ["Si", 0.6719, 0.8391, 0.9988], ["Si", 0.4972, 0.9993, 0.0], ["Si", 0.6654, 0.3374, 0.9997], ["Si", 0.8335, 0.6673, 0.0009], ["Si", 0.834, 0.1708, 0.0005], ["C", 0.167, 0.6667, 0.0139], ["C", 0.3324, 0.9988, 0.0139], ["C", 0.1689, 0.1685, 0.0147], ["C", 0.3361, 0.5032, 0.0133], ["C", 0.5023, 0.8346, 0.0128], ["C", 0.501, 0.3347, 0.0146], ["C", 0.6677, 0.6701, 0.0131], ["C", 0.836, 0.0041, 0.0132], ["C", 0.6645, 0.1679, 0.0129], ["C", 0.8331, 0.5006, 0.0145], ["C", 0.0007, 0.8339, 0.0137], ["C", 0.0043, 0.3361, 0.0126], ["Si", 0.1665, 0.6663, 0.0554], ["Si", 0.3328, 0.9996, 0.0554], ["Si", 0.167, 0.1672, 0.0554], ["Si", 0.3337, 0.5004, 0.055], ["Si", 0.5005, 0.8333, 0.0549], ["Si", 0.5003, 0.3335, 0.0556], ["Si", 0.6665, 0.6673, 0.0551], ["Si", 0.8337, 0.0008, 0.0551], ["Si", 0.6656, 0.1668, 0.055], ["Si", 0.833, 0.4999, 0.0556], ["Si", 0.0004, 0.8333, 0.0553], ["Si", 0.0014, 0.3338, 0.0548], ["C", 0.1667, 0.5, 0.0691], ["C", 0.3333, 0.8333, 0.0691], ["C", 0.1667, 1.0, 0.0691], ["C", 0.3333, 0.3333, 0.0691], ["C", 0.5, 0.6667, 0.0691], ["C", 0.5, 0.1667, 0.0691], ["C", 0.6667, 0.5, 0.0691], ["C", 0.8333, 0.8333, 0.0691], ["C", 0.6667, 1.0, 0.0691], ["C", 0.8333, 0.3333, 0.0691], ["C", 0.0, 0.6667, 0.0691], ["C", 0.0, 0.1667, 0.0691], ["Si", 0.1667, 0.5, 0.1108], ["Si", 0.3333, 0.8333, 0.1108], ["Si", 0.1667, 1.0, 0.1108], ["Si", 0.3333, 0.3333, 0.1108], ["Si", 0.5, 0.6667, 0.1108], ["Si", 0.5, 0.1667, 0.1108], ["Si", 0.6667, 0.5, 0.1108], ["Si", 0.8333, 0.8333, 0.1108], ["Si", 0.6667, 1.0, 0.1108], ["Si", 0.8333, 0.3333, 0.1108], ["Si", 0.0, 0.6667, 0.1108], ["Si", 0.0, 0.1667, 0.1108], ["C", 0.1667, 0.6667, 0.1246], ["C", 0.3333, 0.0, 0.1246], ["C", 0.1667, 0.1667, 0.1246], ["C", 0.3333, 0.5, 0.1246], ["C", 0.5, 0.8333, 0.1246], ["C", 0.5, 0.3333, 0.1246], ["C", 0.6667, 0.6667, 0.1246], ["C", 0.8333, 0.0, 0.1246], ["C", 0.6667, 0.1667, 0.1246], ["C", 0.8333, 0.5, 0.1246], ["C", 0.0, 0.8333, 0.1246], ["C", 0.0, 0.3333, 0.1246], ["Si", 0.1667, 0.6667, 0.1661], ["Si", 0.3333, 0.0, 0.1661], ["Si", 0.1667, 0.1667, 0.1661], ["Si", 0.3333, 0.5, 0.1661], ["Si", 0.5, 0.8333, 0.1661], ["Si", 0.5, 0.3333, 0.1661], ["Si", 0.6667, 0.6667, 0.1661], ["Si", 0.8333, 0.0, 0.1661], ["Si", 0.6667, 0.1667, 0.1661], ["Si", 0.8333, 0.5, 0.1661], ["Si", 0.0, 0.8333, 0.1661], ["Si", 0.0, 0.3333, 0.1661], ["C", 1.0, 0.5, 0.1799], ["C", 0.1667, 0.8333, 0.1799], ["C", 0.0, 0.0, 0.1799], ["C", 0.1667, 0.3333, 0.1799], ["C", 0.3333, 0.6667, 0.1799], ["C", 0.3333, 0.1667, 0.1799], ["C", 0.5, 0.5, 0.1799], ["C", 0.6667, 0.8333, 0.1799], ["C", 0.5, 1.0, 0.1799], ["C", 0.6667, 0.3333, 0.1799], ["C", 0.8333, 0.6667, 0.1799], ["C", 0.8333, 0.1667, 0.1799], ["Si", 1.0, 0.5, 0.2215], ["Si", 0.1667, 0.8333, 0.2215], ["Si", 0.0, 0.0, 0.2215], ["Si", 0.1667, 0.3333, 0.2215], ["Si", 0.3333, 0.6667, 0.2215], ["Si", 0.3333, 0.1667, 0.2215], ["Si", 0.5, 0.5, 0.2215], ["Si", 0.6667, 0.8333, 0.2215], ["Si", 0.5, 1.0, 0.2215], ["Si", 0.6667, 0.3333, 0.2215], ["Si", 0.8333, 0.6667, 0.2215], ["Si", 0.8333, 0.1667, 0.2215], ["C", 0.1667, 0.6667, 0.2354], ["C", 0.3333, 0.0, 0.2354], ["C", 0.1667, 0.1667, 0.2354], ["C", 0.3333, 0.5, 0.2354], ["C", 0.5, 0.8333, 0.2354], ["C", 0.5, 0.3333, 0.2354], ["C", 0.6667, 0.6667, 0.2354], ["C", 0.8333, 0.0, 0.2354], ["C", 0.6667, 0.1667, 0.2354], ["C", 0.8333, 0.5, 0.2354], ["C", 0.0, 0.8333, 0.2354], ["C", 0.0, 0.3333, 0.2354], ["H", 0.1667, 0.6667, 0.2589], ["H", 0.3333, 0.0, 0.2589], ["H", 0.1667, 0.1667, 0.2589], ["H", 0.3333, 0.5, 0.2589], ["H", 0.5, 0.8333, 0.2589], ["H", 0.5, 0.3333, 0.2589], ["H", 0.6667, 0.6667, 0.2589], ["H", 0.8333, 0.0, 0.2589], ["H", 0.6667, 0.1667, 0.2589], ["H", 0.8333, 0.5, 0.2589], ["H", 0.0, 0.8333, 0.2589], ["H", 0.0, 0.3333, 0.2589], ["O", 0.8206, 0.5117, 0.9206], ["Nb", 0.1633, 0.4284, 0.8344], ["Al", 0.9608, 0.5613, 0.7267], ["O", 0.0288, 0.7701, 0.8577], ["Nb", 0.2976, 0.6469, 0.6856], ["O", 0.1936, 0.9862, 0.6905], ["O", 0.6742, 0.3551, 0.9632], ["O", 0.4817, 0.4931, 0.6367], ["O", 0.0731, 0.7502, 0.7437], ["O", 0.7541, 0.3239, 0.7884], ["O", 0.0356, 0.4285, 0.8075], ["O", 0.9449, 0.9206, 0.766], ["O", 0.7104, 0.8955, 0.8749], ["O", 0.0138, 0.8482, 0.9181], ["O", 0.3647, 0.2045, 0.6397], ["O", 0.9356, 0.7798, 0.6833], ["Nb", 0.7574, 0.9825, 0.8391], ["O", 0.5309, 0.0474, 0.7648], ["Nb", 0.7054, 0.2374, 0.8686], ["O", 0.6282, 0.0768, 0.8367], ["O", 0.828, 0.1922, 0.9646], ["O", 0.6638, 0.5676, 0.6781], ["O", 0.8066, 0.1208, 0.7962], ["Nb", 0.8399, 0.3327, 0.9378], ["Al", 0.9388, 0.7559, 0.7653], ["O", 0.7208, 0.9067, 0.6891], ["O", 0.3264, 0.6783, 0.9633], ["Al", 0.4007, 0.1312, 0.7714], ["Al", 0.005, 0.3309, 0.656], ["O", 0.8265, 0.642, 0.6337], ["O", 0.1089, 0.2354, 0.8187], ["Al", 0.1929, 0.8473, 0.714], ["O", 0.358, 0.8368, 0.7108], ["O", 0.9149, 0.9465, 0.8251], ["Nb", 0.3432, 0.2846, 0.8811], ["O", 0.9133, 0.0413, 0.9123], ["Al", 0.8995, 0.7651, 0.833], ["O", 0.3203, 0.9002, 0.8447], ["Nb", 0.3559, 0.8351, 0.9371], ["O", 0.6009, 0.8054, 0.8217], ["Al", 0.2894, 0.152, 0.7092], ["O", 0.2625, 0.1326, 0.8546], ["O", 0.165, 0.8177, 0.9638], ["O", 0.475, 0.9825, 0.9634], ["Nb", 0.0976, 0.3454, 0.7213], ["O", 0.3411, 0.1716, 0.9655], ["Nb", 0.7179, 0.0624, 0.6733], ["O", 0.4473, 0.4633, 0.861], ["Nb", 0.6872, 0.4517, 0.7769], ["O", 0.665, 0.3427, 0.6388], ["O", 0.9663, 0.4136, 0.7443], ["Nb", 0.5485, 0.6091, 0.8311], ["O", 0.0085, 0.0022, 0.6384], ["O", 0.696, 0.2103, 0.9104], ["O", 0.5051, 0.485, 0.9642], ["O", 0.5272, 0.3145, 0.7585], ["Al", 0.4848, 0.0053, 0.7279], ["O", 0.8448, 0.183, 0.6377], ["O", 0.5143, 0.2204, 0.8677], ["O", 0.5822, 0.5184, 0.7992], ["Nb", 0.7006, 0.8508, 0.9204], ["Al", 0.6341, 0.1255, 0.7978], ["O", 0.6696, 0.8085, 0.6381], ["Al", 0.0719, 0.9198, 0.6612], ["O", 0.1675, 0.3195, 0.8738], ["O", 0.5614, 0.0086, 0.6423], ["O", 0.1021, 0.6704, 0.6947], ["O", 0.1369, 0.6694, 0.9147], ["Al", 0.9958, 0.213, 0.8923], ["O", 0.4538, 0.2829, 0.6955], ["Nb", 0.5323, 0.3775, 0.6608], ["O", 0.8293, 0.6582, 0.9647], ["Al", 0.9225, 0.3077, 0.7799], ["O", 0.2267, 0.1144, 0.781], ["O", 0.2109, 0.1837, 0.9159], ["O", 0.1426, 0.3227, 0.637], ["O", 0.4713, 0.6588, 0.6879], ["O", 0.1255, 0.8136, 0.6402], ["Al", 0.6503, 0.4995, 0.9389], ["O", 0.8137, 0.4123, 0.8572], ["O", 0.1364, 0.451, 0.682], ["O", 0.1806, 0.5949, 0.8587], ["Al", 0.6482, 0.7263, 0.6722], ["O", 0.3211, 0.9111, 0.9025], ["Al", 0.3397, 0.3122, 0.9462], ["O", 0.7256, 0.6679, 0.8481], ["O", 0.3364, 0.0478, 0.7348], ["O", 0.9849, 0.5069, 0.964], ["O", 0.9811, 0.4834, 0.6393], ["O", 0.2505, 0.5262, 0.7273], ["Nb", 0.0492, 0.0976, 0.7878], ["O", 0.477, 0.3717, 0.9163], ["O", 0.6798, 0.6745, 0.9187], ["O", 0.2025, 0.3364, 0.9634], ["Nb", 0.1899, 0.7661, 0.871], ["O", 0.8411, 0.472, 0.6958], ["O", 0.4717, 0.1488, 0.8074], ["Nb", 0.9125, 0.6098, 0.6668], ["O", 0.8876, 0.6758, 0.7998], ["O", 0.0127, 0.0053, 0.9654], ["Al", 0.0555, 0.0246, 0.9293], ["O", 0.6181, 0.0997, 0.7019], ["O", 0.3131, 0.6709, 0.6431], ["Al", 0.3938, 0.0879, 0.8422], ["O", 0.5121, 0.8246, 0.9176], ["O", 0.6901, 0.8572, 0.9624], ["O", 0.8683, 0.1739, 0.8631], ["O", 0.0321, 0.2348, 0.7619], ["O", 0.339, 0.5378, 0.8173], ["O", 0.184, 0.2314, 0.7164], ["Nb", 0.992, 0.6833, 0.9357], ["O", 0.9833, 0.3412, 0.9145], ["O", 0.9157, 0.2211, 0.6892], ["O", 0.8105, 0.5783, 0.7474]]}, "definitions": "The barrier for holes is the channel's valence edge less the insulator's, and that for electrons is the insulator's conduction edge less the channel's. By our own rule, the glass's valence edge passes over one filled level for every 20 anions, which in oxides usually puts it 0.2 to 0.7 eV under the highest, and with nitrogen can put it further. Its conduction edge passes over up to as many empty levels that are spread over fewer than ten atoms.", "run_times": ["r²SCAN and HSE06 on the channel's crystal (8 atoms): 8 s on 16 vCPUs (Intel Xeon).", "melt, quench and vibrations of the glass with PET-MAD, 6 runs (108 atoms): 1,263 to 2,820 s each on 4 vCPUs (AMD EPYC, Intel Xeon).", "r²SCAN relaxation of the glass in the DFT code, 6 runs (108 atoms): 169 to 514 s each on 16 vCPUs (AMD EPYC, Intel Xeon).", "levels of the glass in the DFT code, once with HSE06 and twice with dielectric-dependent PBE0, 6 runs (108 atoms): 266 to 486 s each on 16 vCPUs (AMD EPYC, Intel Xeon).", "melt and quench of the insulator on the channel with PET-MAD, 10 runs (282 atoms): 1,141 to 1,993 s each on 16 vCPUs (AMD EPYC).", "r²SCAN relaxation of the stack in the DFT code, 10 runs (378 atoms): 244 to 596 s each on 16 vCPUs (AMD EPYC, Intel Xeon)."]}